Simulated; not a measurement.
{"formula": "CaLaCuAl7", "space_group": "P4mm", "property": "plasma frequency and Fermi velocity", "method": {"name": "r²SCAN", "program": "The DFT code and BoltzTraP2 26.3.1", "known_error": "In our tests on 28 metals, its plasma frequencies missed the measured ones by 13% in the median and were mostly too high, most of all in the magnets Fe and FeSn, at 1.7 and 2.6 times the measured."}, "notes": ["BoltzTraP2 interpolated the bands from 654 irreducible k-points. The sums over the Fermi surface are at 300 K, without spin–orbit coupling. The plasma frequency is Drude's, unscreened. All electrons are taken to have one mean free path λ, which isn't calculated. Correlations that make electrons heavier are left out."], "structure": {"cell": {"a": 4.257, "c": 11.062}, "sites": [["Ca", "1a", 0, 0, 0], ["La", "1b", 0.5, 0.5, 0.4904], ["Cu", "1b", 0.5, 0.5, 0.1194], ["Al", "1a", 0, 0, 0.3795], ["Al", "1a", 0, 0, 0.6104], ["Al", "1b", 0.5, 0.5, 0.9023], ["Al", "2c", 0.5, 0, 0.2329], ["Al", "2c", 0.5, 0, 0.7532]], "relaxed_in": "r²SCAN", "starting_structure": "a calculated one, made by putting other elements into a structure from the Materials Project or the Crystallography Open Database and relaxing it with the learned potential PET-OMat"}, "values": {"plasma_frequency_eV": 3.21, "rms_fermi_velocity_1e5_m_per_s": 5.45, "resistivity_times_mean_free_path_1e-16_ohm_m2": 29.6, "lowest_plasma_frequency_eV": 1.85, "highest_plasma_frequency_eV": 3.71, "resistivity_times_mean_free_path_along_best_axis_1e-16_ohm_m2": 23.1, "resistivity_times_mean_free_path_along_worst_axis_1e-16_ohm_m2": 69.2}, "ground_state": {"method": "r²SCAN", "program": "dft", "energy_above_hull_meV_per_atom": 3, "magnetic_order": "none"}, "notes_on_the_results": {"notes": ["The plasma frequency is 3.71 eV in the ab plane and 1.85 along c, with a root mean square of 3.21. On their own k-mesh, these sums have 0.27 states per eV and atom at the Fermi level.", "The resistivity times λ is 23.1 × 10⁻¹⁶ Ω m² in the ab plane and 69.2 along c, with a harmonic mean of 29.6."]}, "run_times": {"this_property": ["r²SCAN single point with band energies (10 atoms, 256 k-points, bands at 50 k-points): 29 s on 4 vCPUs (AMD EPYC).", "r²SCAN single point with band energies, 6 runs (10 atoms, 256 k-points): from 10 s (bands at 252 k-points) to 21 s (bands at 320 k-points) on 16 vCPUs (AMD EPYC), summing to 1.7 min.", "BoltzTraP2, band interpolation and Boltzmann transport, 4 runs (10 atoms, 6 bands): from 3 s (50 irreducible k-points) to 7 s (654 irreducible k-points) on 4 vCPUs (AMD EPYC), summing to 19 s.", "Together these used 30 vCPU-minutes."]}}